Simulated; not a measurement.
{"formula": "MgMn4Pd5", "space_group": "Pmmm", "property": "plasma frequency and Fermi velocity", "method": {"name": "r²SCAN", "program": "The DFT code and BoltzTraP2 26.3.1", "known_error": "In our tests on 28 metals, its plasma frequencies missed the measured ones by 13% in the median and were mostly too high, most of all in the magnets Fe and FeSn, at 1.7 and 2.6 times the measured."}, "notes": ["BoltzTraP2 interpolated the bands from 340 irreducible k-points. The sums over the Fermi surface are at 300 K, without spin–orbit coupling. The plasma frequency is Drude's, unscreened. All electrons are taken to have one mean free path λ, which isn't calculated. Correlations that make electrons heavier are left out.", "These are the figures of the magnetic order that is given, and can change much with that order.", "The remaining notes are on the crystal's structure and ground state.", "r²SCAN can give a metal moments that are too large, or that the real one lacks, and can choose the wrong order.", "r²SCAN's large moments on Mn made several metals' volumes over 5% too large in our tests."], "structure": {"cell": {"a": 2.888, "b": 3.572, "c": 14.473}, "sites": [["Mg", "1a", 0, 0, 0], ["Mn", "2q", 0, 0, 0.2038], ["Mn", "2q", 0, 0, 0.4011], ["Pd", "1h", 0.5, 0.5, 0.5], ["Pd", "2t", 0.5, 0.5, 0.1047], ["Pd", "2t", 0.5, 0.5, 0.3026]], "relaxed_in": "r²SCAN", "starting_structure": "a calculated one from the Alexandria database"}, "values": {"plasma_frequency_eV": 2.99, "rms_fermi_velocity_1e5_m_per_s": 5.2, "resistivity_times_mean_free_path_1e-16_ohm_m2": 33.6, "lowest_plasma_frequency_eV": 2.89, "highest_plasma_frequency_eV": 3.16, "resistivity_times_mean_free_path_along_best_axis_1e-16_ohm_m2": 24.8, "resistivity_times_mean_free_path_along_worst_axis_1e-16_ohm_m2": 41.5}, "ground_state": {"method": "r²SCAN", "program": "dft", "energy_above_hull_meV_per_atom": 11, "magnetic_order": "antiferromagnetic"}, "notes_on_the_results": {"notes": ["The plasma frequency is 3.16 eV along b, 2.93 along c and 2.89 along a, with a root mean square of 2.99. On their own k-mesh, these sums have 0.19 states per eV and atom at the Fermi level.", "The resistivity times λ is 24.8 × 10⁻¹⁶ Ω m² along b, 40.1 along c and 41.5 along a, with a harmonic mean of 33.6.", "The remaining notes are on the crystal's structure and ground state.", "The crystal's relaxation began in space group P4/mmm with 10 atoms in the primitive cell, and didn't keep that symmetry."]}, "run_times": {"this_property": ["r²SCAN single point with band energies, 8 runs (20 atoms, 308 k-points, spin-polarised): from 42 s to 3.4 min (both of those: bands at 160 k-points) on 16 vCPUs, summing to 11 min.", "BoltzTraP2, band interpolation and Boltzmann transport, 3 runs (20 atoms, 14 bands): from 5 s (135 irreducible k-points) to 8 s (340 irreducible k-points) on 4 vCPUs (AMD EPYC), summing to 19 s.", "Together these used 3.1 vCPU-hours."]}}